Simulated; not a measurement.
{"material": "Fm-3m YH₂(111) on Pm-3n Nb₃Sn(111)", "family": "joints between two conductors", "design": {"substrate": "Nb3Sn", "film": "YH2", "fit": 1}, "method": "One abrupt interface between two stoichiometric slabs in vacuum, at 0 K, with the film strained to the substrate. Indices are on the axes of each space group's standard setting. Each crystal was relaxed beforehand in r²SCAN+rVV10 in VASP. The learned potential PET-MAD ranked its faces and endings, and with D3 chose the arrangement, and but for magnetic metals and some other magnets set the film's thinning and inner displacements and each slab's far face, which DFT holds as they are. r²SCAN+rVV10 in our DFT code (PAW, 480 eV, dipole correction) relaxed up to 6 Å on each side of the interface, and the same atoms of each slab alone, for up to three pairs of endings. The values are those of the pair with the highest work of separation less the cost of its two cuts, which is the potential's less what the bare slabs gain in DFT.", "check_against_measurements": {"summary": "The works were compared with published values for 30 pairs. The 6 pairs of solid elements, whose values rest on estimated surface energies, were 0.27 J/m² off (root mean square), but the 24 of a metal on a carbide, nitride or boride, mostly measured as liquid drops and then raised by 28% (the median by which the solid metals' calculated surface energies exceed their liquids' measured surface tensions), were 1.3 J/m² too high on average, and their differences hardly beat predicting none (1.15 against 1.26 J/m²). The work functions of 41 faces, nearly all of elements, were 0.31 eV off, and 0.11 eV too low on average. Works between other compounds, and the distance, are unchecked. About a fifth of the library was added after this comparison: most of its magnets, ordered alloys and semimetals, every crystal of over 24 atoms, and those with Pr, Nd or a noble gas.", "properties": {"work of separation": {"bar": "missed, with an error in a change of 1.18 J/m², against a bar of 0.45 and 1.44 for predicting no change", "least_change_taken_as_resolved": "1.45 J/m²"}, "contact potential": {"bar": "missed, with an error in a change of 0.41 eV, against a bar of 0.30 and 0.82 for predicting no change", "least_change_taken_as_resolved": "0.45 eV"}}}, "warnings": ["Nothing tests how far the two crystals would react in time, or whether this interface could be grown. Other faces, endings or oxygen contents can give very different values."], "caution": "Some of these results are doubtful; see the notes after them.", "substrate": {"formula": "Nb3Sn", "space_group": "Pm-3n", "lattice_lengths_A": [5.291, 5.291, 5.291], "face": "(111)", "cells_in_the_ending": 1, "outer_planes_before_relaxing": "Sn, Nb₃ at 0.8 Å, Sn at 1.5 Å, Nb₃ at 2.3 Å", "on_the_relaxed_bare_face": "each element's outermost atom lies at a depth of 0.0 Å for Sn and 0.8 Å for Nb", "bare_work_function_eV": 4.16}, "film": {"formula": "YH2", "space_group": "Fm-3m", "lattice_lengths_A": [5.192, 5.192, 5.192], "face": "(111)", "cells_in_the_ending": 1, "outer_planes_before_relaxing": "H, Y at 0.7 Å, H at 1.5 Å, H at 3.0 Å", "on_the_relaxed_bare_face": "each element's outermost atom lies at a depth of 0.0 Å for H and 0.9 Å for Y", "note": "The lattice lengths are the unstrained crystal's, and the bare levels the strained film's.", "bare_work_function_eV": 2.86}, "fit": "4 cells of YH₂(111) on 1 of Nb₃Sn(111), with [01-1] along [10-1], in 48.5 Å² and 80 atoms; the film is strained by +1.9% and +1.9% in the plane and −0.5% along its normal", "values": {"work_of_separation_J_per_m2": 2.27, "shortest_distance_across_A": 2.02, "contact_potential_eV": -1.3}, "standard_errors": {}, "definitions": {"work_of_separation_J_per_m2": "The energy to part the interface into two relaxed slabs, with the film still strained.", "shortest_distance_across_A": "The shortest distance between an atom of the substrate and one of the film.", "contact_potential_eV": "The film's work function less the substrate's, on the bare faces that join."}, "search": ["the learned potential PET-MAD, with D3's dispersion, relaxed 32 placings of 2 pairs of endings, and has a work of separation of 2.44 J/m² for this one", "Nb₃Sn ends, before relaxing and in one cell of its face, in Sn, Nb₃ at 0.8 Å, Sn at 1.5 Å, Nb₃ at 2.3 Å", "YH₂ ends, before relaxing and in one cell of its face, in H, Y at 0.7 Å, H at 1.5 Å, H at 3.0 Å"], "other_endings": ["in the same DFT with Nb₃Sn ending in Nb₃, Sn at 0.8 Å, Nb₃ at 1.5 Å, Sn at 2.3 Å, which ranks 0.20 J/m² behind: contact potential −0.88 eV and work of separation 2.06 J/m², with a bare work function of 3.74 eV for Nb₃Sn and H–Nb nearest across (its joined cell's furthest atom, of H, moved 1.07 Å)"], "bonding": "shortest distance across 2.02 Å (H–Nb, the film's atom first); contacts within 1.17 times their covalent radii and 0.7 Å of both atoms' shortest: H–Nb 6.2 per nm² at 2.02–2.03 Å, Y–Sn 6.2 per nm² at 3.02 Å", "structure": {"cell_A": [[7.483, 0.0, 0.0], [-3.741, 6.48, 0.0], [0.0, 0.0, 36.0]], "symbols": "Nb Nb Nb Sn Nb Nb Nb Sn Nb Nb Nb Sn Nb Nb Nb Sn Nb Nb Nb Sn Nb Nb Nb Sn Nb Nb Nb Sn Nb Nb Nb Sn H Y H H Y H H Y H H Y H H Y H H Y H H Y H H Y H H Y H H Y H H Y H H Y H H Y H H Y H H Y H H Y H", "substrate_atoms": 32, "positions_from_the_learned_potential_A": [[3.0, 4.98, 6.56], [1.67, 0.11, 6.57], [6.56, 1.39, 6.57], [3.74, 2.16, 6.93], [1.04, 5.9, 7.84], [-1.89, 4.42, 7.84], [0.85, 2.64, 7.84], [-3.74, 6.48, 8.88], [2.85, 0.54, 9.32], [5.59, 2.2, 9.32], [2.79, 3.74, 9.32], [0.0, 4.32, 10.16], [0.95, 1.66, 10.96], [5.57, 0.0, 10.96], [-2.79, 4.83, 10.96], [3.74, 2.16, 11.68], [-0.95, 2.68, 12.43], [1.89, 4.31, 12.43], [-0.94, 5.96, 12.43], [3.74, 6.48, 13.22], [4.67, 3.78, 14.01], [1.87, 2.16, 14.01], [4.67, 0.54, 14.01], [-0.0, 4.32, 14.61], [2.74, 4.82, 15.45], [-1.8, 6.45, 15.45], [-0.95, 1.7, 15.45], [3.74, 2.16, 16.4], [0.68, 5.87, 16.97], [-1.69, 4.13, 16.97], [1.0, 2.96, 16.98], [-0.0, 0.01, 17.48], [-1.87, 5.4, 29.44], [3.75, 4.32, 28.53], [5.61, 3.23, 27.89], [3.74, 4.32, 26.34], [-1.87, 3.24, 25.6], [-1.87, 5.4, 24.87], [5.61, 3.24, 23.34], [-1.87, 5.39, 22.63], [3.72, 4.3, 21.87], [-1.83, 5.34, 20.42], [3.61, 4.34, 19.61], [-1.96, 3.44, 18.86], [3.74, 2.16, 29.44], [1.88, 1.08, 28.53], [0.0, 6.47, 27.89], [1.87, 1.08, 26.34], [0.01, 6.48, 25.6], [3.74, 2.16, 24.87], [3.74, 0.0, 23.34], [3.74, 2.16, 22.6], [1.89, 1.08, 21.87], [3.73, 2.16, 20.31], [1.92, 0.96, 19.62], [0.21, 6.45, 18.86], [1.87, 5.4, 29.44], [0.0, 4.32, 28.53], [1.87, 3.23, 27.89], [0.0, 4.32, 26.34], [1.88, 3.24, 25.6], [1.87, 5.4, 24.87], [1.87, 3.24, 23.34], [1.87, 5.4, 22.63], [0.0, 4.32, 21.97], [1.8, 5.39, 20.42], [-0.0, 4.32, 19.72], [1.73, 3.07, 18.86], [-0.0, 2.16, 29.44], [5.62, 1.08, 28.53], [3.74, 6.47, 27.89], [5.61, 1.08, 26.34], [-3.74, 6.48, 25.6], [0.0, 2.16, 24.87], [3.74, 6.48, 23.34], [0.01, 2.16, 22.62], [5.6, 1.1, 21.87], [0.02, 2.23, 20.42], [5.68, 1.19, 19.61], [7.47, 0.01, 20.58]], "relaxed_positions_A": [[3.0, 4.98, 6.56], [1.67, 0.11, 6.57], [6.56, 1.39, 6.57], [3.74, 2.16, 6.93], [1.04, 5.9, 7.84], [-1.89, 4.42, 7.84], [0.85, 2.64, 7.84], [-3.74, 6.48, 8.88], [2.85, 0.54, 9.32], [5.59, 2.2, 9.32], [2.79, 3.74, 9.32], [0.0, 4.32, 10.16], [0.95, 1.66, 10.96], [5.57, 0.0, 10.96], [-2.79, 4.83, 10.96], [3.74, 2.16, 11.68], [-0.98, 2.67, 12.43], [1.92, 4.3, 12.43], [-0.94, 5.99, 12.43], [3.74, 6.48, 13.2], [4.68, 3.79, 14.02], [1.86, 2.16, 14.02], [4.68, 0.53, 14.02], [-0.0, 4.32, 14.59], [2.71, 4.84, 15.45], [-1.81, 6.41, 15.46], [-0.91, 1.71, 15.45], [3.74, 2.16, 16.36], [0.7, 5.86, 16.96], [-1.69, 4.16, 16.96], [0.98, 2.94, 16.96], [-0.0, 0.0, 17.5], [-1.88, 5.41, 29.41], [3.74, 4.32, 28.51], [5.61, 3.24, 27.87], [3.74, 4.32, 26.32], [-1.87, 3.24, 25.57], [-1.88, 5.4, 24.84], [5.6, 3.23, 23.33], [-1.87, 5.39, 22.62], [3.72, 4.3, 21.86], [-1.84, 5.33, 20.38], [3.6, 4.34, 19.63], [-1.94, 3.44, 18.84], [3.73, 2.17, 29.41], [1.87, 1.08, 28.51], [-0.01, 6.48, 27.87], [1.86, 1.08, 26.32], [-0.0, 6.48, 25.57], [3.74, 2.16, 24.84], [3.73, 0.01, 23.33], [3.74, 2.16, 22.58], [1.89, 1.08, 21.86], [3.74, 2.16, 20.29], [1.92, 0.96, 19.63], [0.2, 6.43, 18.84], [1.86, 5.41, 29.41], [-0.0, 4.32, 28.51], [1.86, 3.24, 27.87], [-0.01, 4.32, 26.32], [1.87, 3.24, 25.57], [1.86, 5.4, 24.84], [1.88, 3.24, 23.33], [1.85, 5.4, 22.62], [-0.0, 4.32, 21.95], [1.79, 5.41, 20.38], [-0.0, 4.32, 19.74], [1.72, 3.09, 18.84], [-0.01, 2.17, 29.41], [5.61, 1.08, 28.51], [3.73, 6.48, 27.87], [5.61, 1.08, 26.32], [-3.74, 6.48, 25.57], [-0.01, 2.16, 24.84], [3.74, 6.48, 23.34], [0.0, 2.18, 22.62], [5.6, 1.1, 21.86], [0.04, 2.22, 20.38], [5.69, 1.19, 19.63], [7.48, 0.0, 20.6]], "largest_force_eV_per_A": 0.037}, "notes_on_the_results": {"warnings": ["The joined cell has rearranged, moving an atom of H in YH₂ by 1.7 Å, and another search could end elsewhere."]}, "run_times": ["structure search with the learned potential PET-MAD and D3 (80 atoms): 220 s on 16 vCPUs (AMD EPYC).", "r²SCAN+rVV10 relaxation of a slab in our DFT code, 5 runs (32 to 80 atoms): 43 to 397 s each on 16 vCPUs (AMD EPYC, Intel Xeon).", "r²SCAN+rVV10 single point of a slab in our DFT code, 5 runs (32 to 80 atoms): 40 to 149 s each on 16 vCPUs (AMD EPYC, Intel Xeon)."]}